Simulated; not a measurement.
{"material": "amorphous B₇₀Na₃₀ oxide", "nominal_atomic_percent": {"B": 31.82, "Na": 13.64, "O": 54.55}, "how_its_cells_were_made": "The learned potential PET-MAD-S 1.6 cooled 6 melts of about 100 atoms (starting temperature 2400 to 2700 K) at 66 to 75 K/ps, with its pressure corrected to DFT's, to 45% of their starting temperature, and then to 300 K in a few ps. VASP, in r²SCAN+rVV10 without spin, then relaxed each glass's atoms and volume at 0 K. Springs kept the hot anions from pairing. So fast a quench leaves more disorder than a real glass has, and the composition may really crystallise or unmix.", "caution": "Some of these results are doubtful; see the notes after them.", "cell": "Number 5 of 6. One cell's values scatter about the glass's.", "atoms_in_the_cell": {"B": 31, "Na": 13, "O": 53}, "structure": {"method": "A learned potential's quench, last relaxed in r²SCAN+rVV10 by our DFT code.", "cubic_cell_side_angstrom": 10.361, "positions_angstrom": {"B": [[7.7, 2.8, 1.2], [3.98, 0.67, 7.19], [6.26, 3.49, 9.57], [4.23, 5.4, 7.47], [5.81, 10.22, 1.43], [5.93, 6.91, 1.55], [5.22, 5.88, 9.79], [8.04, 3.11, 5.23], [1.88, 4.91, 0.15], [9.25, 4.33, 2.29], [2.93, 8.63, 3.56], [2.36, 6.85, 6.36], [0.13, 7.3, 5.62], [2.15, 7.8, 1.52], [2.43, 1.09, 2.54], [8.39, 10.08, 5.64], [9.02, 0.4, 7.83], [7.51, 8.95, 7.49], [5.99, 7.66, 6.49], [0.33, 6.15, 1.62], [9.42, 10.07, 3.38], [0.21, 1.93, 8.87], [9.37, 2.0, 2.7], [4.48, 3.06, 7.74], [9.91, 7.21, 7.89], [8.37, 2.73, 8.41], [0.5, 8.23, 3.32], [4.86, 4.76, 2.56], [0.9, 6.99, 9.85], [2.43, 3.09, 9.2], [3.73, 8.87, 5.92]], "Na": [[0.28, 4.61, 7.26], [8.35, 8.74, 0.43], [8.01, 6.77, 3.84], [4.53, 8.5, 9.05], [1.89, 10.06, 9.57], [4.33, 2.14, 0.82], [8.38, 5.48, 9.99], [6.06, 0.78, 8.81], [1.92, 3.79, 3.25], [4.95, 1.73, 4.5], [6.11, 8.87, 3.98], [7.36, 5.37, 6.98], [1.39, 0.32, 5.45]], "O": [[3.61, 10.32, 6.04], [5.41, 5.91, 2.48], [4.59, 1.91, 6.86], [4.85, 8.38, 6.66], [7.27, 9.6, 6.26], [7.46, 3.69, 8.72], [9.67, 5.59, 2.49], [6.11, 9.85, 0.26], [9.79, 7.85, 6.62], [8.03, 1.49, 8.0], [6.44, 6.93, 5.49], [8.37, 9.54, 8.36], [4.47, 6.1, 8.66], [6.8, 7.83, 7.73], [8.39, 1.75, 1.77], [2.99, 3.24, 8.0], [4.96, 4.31, 7.13], [4.29, 3.67, 2.71], [9.36, 0.31, 6.37], [2.49, 0.71, 1.34], [10.23, 0.66, 8.58], [6.92, 7.64, 1.97], [2.02, 7.79, 0.19], [10.13, 7.55, 4.34], [1.43, 2.16, 9.39], [1.09, 7.25, 2.34], [8.79, 3.85, 5.94], [0.49, 7.76, 8.73], [3.83, 0.22, 8.43], [9.94, 9.12, 2.58], [3.28, 5.88, 6.62], [9.72, 3.01, 8.69], [5.5, 0.31, 2.57], [3.21, 8.27, 2.23], [7.29, 2.44, 4.47], [2.51, 8.19, 6.38], [1.38, 5.12, 1.41], [9.9, 3.26, 2.88], [8.43, 9.78, 4.29], [8.16, 4.09, 1.48], [5.98, 4.82, 10.12], [9.2, 6.12, 8.11], [5.15, 2.82, 9.02], [6.68, 2.59, 0.36], [2.43, 1.6, 3.7], [1.53, 5.69, 9.46], [3.92, 8.61, 4.45], [5.26, 6.94, 0.32], [1.13, 6.36, 5.91], [1.63, 8.97, 3.86], [10.18, 6.71, 0.43], [2.74, 3.83, 10.34], [9.93, 0.99, 3.38]]}}, "density": {"method": "The volume that VASP's r²SCAN+rVV10 gave after the learned potential's quench.", "known_error": "It was 4% from the measured density (root mean square) in 45 oxide glasses and dense films.", "g_per_cm3": 2.21}, "thermal_conductivity": {"method": "Calculated by the harmonic theory of Allen and Feldman, in r²SCAN+rVV10 without spin, by our plane-wave PAW DFT code. That relaxed the cell's atoms again at its volume, to 0.003 eV/Å, and found its force constants by perturbation theory, at 500 eV and Γ. They were interpolated to 4×4×4 wavevectors, with the long-ranged forces of the Born charges. A mode's diffusivity sums its couplings to the others by the heat flux, and we gave that sum's delta function a Gaussian's standard deviation of 1.8 meV, which is four spacings of the lower half of the modes. The modes have Bose–Einstein statistics, and the structure is frozen at every temperature. Anharmonicity, the long free paths of sound waves, any electrons' heat and a film's interfaces are left out.", "known_error": "It usually reads low, and it failed its check on films. For about 55 bulk oxide glasses at room temperature, it gave a median 0.8 of the measured value, and 0.65 to 1.1 for eight in ten. About a quarter of those were measured as diffusivities, which we multiplied by our own heat capacities. For 19 oxide and nitride films the median was 0.8 too, but that range was 0.5 to 1.6, and it predicted the changes between one laboratory's films no better than assuming none. In–Zn and In–Ga–Zn oxides read 0.45 to 0.75, and no oxide of Hf or Zr could be checked. Other temperatures are nearly unchecked, and the cold values can be much lower still, as Si₃N₄'s was at 100 K.", "at_300_k_w_per_m_k": 0.645, "along_x_y_and_z_at_300_k_w_per_m_k": [0.608, 0.714, 0.612], "by_temperature_w_per_m_k": {"100 K": 0.356, "150 K": 0.457, "200 K": 0.532, "250 K": 0.594, "300 K": 0.645, "400 K": 0.724, "500 K": 0.78, "600 K": 0.82}}, "dielectric_response": {"method": "Perturbation theory in r²SCAN+rVV10 by our DFT code, on a shifted 2×2×2 mesh, with the ions' part from the harmonic modes at Γ. One soft mode can dominate that part in a cell.", "known_error": "These weren't themselves checked against measurements. In 356 oxide cells both constants were a median 2% above those of a method in VASP, whose static constant erred by about 25% against measured oxides. That one was 1.6 to 1.8 times too high for five of nine films with much La or Zr, and only 0.4 to 0.6 of the four highest measured constants, those of Nb₂O₅, SrTa₂O₆, LaLuO₃ and a bismuth borate.", "electronic_dielectric_constant": 2.27, "static_dielectric_constant": 6.02, "mean_born_charges_e": {"B": 2.07, "Na": 1.11, "O": -1.48}}, "notes_on_the_results": {"caution": ["In this cell, as last relaxed in r²SCAN+rVV10 by our DFT code, boron has only two neighbours within 2 Å at 4 of 31 sites. The learned potential's fast quench often leaves such atoms, which a real glass needn't have. In r²SCAN+rVV10, cells with them typically have a harmonic mode at 1,800 to 2,100 cm⁻¹, which cells without them lack."]}, "run_times": ["r²SCAN+rVV10 relaxation, perturbation theory with a field and Allen–Feldman sums in our DFT code (97 atoms): 342 s on 16 vCPUs (AMD EPYC)."]}